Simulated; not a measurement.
{"formula": "Li2NiMnTi2O8", "space_group": "C2/m", "property": "refractive index and optical absorption", "method": {"name": "r²SCAN+U by independent particles, moved to HSE06's gap, without excitons, local fields, phonons or spin–orbit coupling", "program": "dft", "known_error": "We have no test on magnets, and in our tests on 54 other crystals with direct gaps over 1.2 eV, it missed the refractive index measured below the gap by 3% on average."}, "notes": ["In a magnet one shift for all transitions is crude, and those within an ion's own shell, which colour many such crystals, are missing.", "The onsets share the error of HSE06's gap. In our tests on 44 magnetic insulators of 3d metals, HSE06 missed the measured gap, mostly an edge of absorption, by 0.7 eV on average, and was usually too wide.", "The remaining notes are on the crystal's structure and ground state.", "In our tests on oxides, the gap in r²SCAN with a U missed measured ones by 0.5 eV on average, and was about as often too wide as too narrow.", "r²SCAN+U can choose the wrong magnetic order, or give one to a crystal that really has none."], "caution": "The crystal's structure or ground state is in some doubt; see the notes after the results.", "structure": {"cell": {"a": 10.057, "b": 5.913, "c": 5.885, "beta": 124.95}, "sites": [["Li", "4i", 0.377, 0, 0.1403], ["Ni", "2a", 0, 0, 0], ["Mn", "2c", 0, 0, 0.5], ["Ti", "4f", 0.25, 0.25, 0.5], ["O", "4i", 0.236, 0, 0.7158], ["O", "4i", 0.2481, 0, 0.2839], ["O", "8j", 0.0138, 0.2237, 0.2808]], "relaxed_in": "r²SCAN+U (U = 2.4 eV on Ni, 1.7 eV on Mn and 1.4 eV on Ti)", "starting_structure": "a calculated one from the Materials Project"}, "values": {"refractive_index_at_long_wavelengths": 2.18, "electronic_permittivity": 4.74, "refractive_index_at_589_nm": 2.27, "refractive_index_at_589_nm_by_polarisation": {"nearly perpendicular to the ab plane": 2.17, "along b": 2.3, "at 6° from a": 2.33}, "birefringence_at_long_wavelengths": 0.133, "birefringence_at_589_nm": 0.156, "abbe_number": 16, "onset_of_direct_absorption_at_1_per_μm_eV": 3.13, "onset_above_band_gap_eV": 0.41, "onset_of_direct_absorption_at_10_per_μm_eV": 3.9, "direct_absorption_at_589_nm_per_μm": 0, "efficiency_of_an_ideal_solar_cell_0.5_μm_thick_by_direct_absorption_percent": 2.9}, "ground_state": {"method": "r²SCAN+U", "program": "dft", "energy_above_hull_meV_per_atom": 30, "magnetic_order": "antiferromagnetic"}, "notes_on_the_results": {"notes": ["Every transition is moved up by 1.03 eV, which makes the least direct gap 2.79 eV, as in HSE06. The band gap in HSE06 is 2.72 eV, and without phonons nothing is absorbed between the two.", "The transition across r²SCAN+U's least direct gap is weak: its Kane energy 2|p|²/m is 0.02 eV, as a mean over polarisations. The first transition at that point whose mean Kane energy is 1 eV or more lies 2.59 eV higher.", "Direct absorption that is under 1 per μm, but can still matter in a thick piece, begins at the least direct gap of 2.79 eV.", "Some polarisation reaches 1 per μm at 3.08 eV, and each has done so by 3.59 eV. But they don't all reach it at once until 3.74 eV.", "Up to 10 eV, the mean ε₂, smoothed by 0.1 eV, has peaks of 4.9 at 5.8 eV and 6.7 at 8.6 eV.", "Sunlight (AM1.5G) offers 3.8 mA/cm² above the band gap of 2.72 eV, of which a film 500 nm thick on a mirror, with no reflection at its front, absorbs 1.3 by direct transitions. With only the radiative loss of a perfect absorber with that gap, a film's efficiency would be 2.9%.", "The remaining notes are on the crystal's structure and ground state.", "In rougher runs, whose k-points may differ, another magnetic order lies only 2.4 meV per Ni or Mn atom above the one that is given, and has a gap in r²SCAN+U that is about 0.5 eV narrower."]}, "run_times": {"this_property": ["HSE06 single point with band energies (28 atoms, 24 k-points, bands at 6 k-points, spin-polarised): 58 s on 16 vCPUs (AMD EPYC).", "r²SCAN+U single point with independent-particle optics (28 atoms, 150 k-points, 75-point k-mesh for the optics, 221 bands, k·p interpolation between the k-points, spin-polarised): 2.1 min on 16 vCPUs (AMD EPYC).", "r²SCAN+U single point with independent-particle optics (28 atoms, 150 k-points, 1 k-point for the optics, 77 empty bands, spin-polarised): 73 s on 16 vCPUs (Intel Xeon).", "Together these used 69 vCPU-minutes."]}}